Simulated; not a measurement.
{"formula": "CaPt4Ga2Al", "space_group": "R-3m", "property": "orbital make-up of the electronic states", "method": {"name": "r²SCAN, with Löwdin's projections of the states", "program": "our DFT code", "known_error": "In our tests on 61 crystals, our DFT code and VASP agreed within 0.05 eV on a centre and 1 point on a share nine times in ten, but another choice of orbitals often changes a share by 10 to 60% of itself, and typically moves a centre by 0.1 eV, or by 0.3 for an early metal's d and 0.7 for a metal's p."}, "notes": ["Our DFT code projects the states on free atoms' orbitals, made orthogonal by Löwdin's method, and our own script averages over energy, so counts and shares are approximate.", "A shell's centre is the mean energy of the middle 80% of its filled states, over all its element's atoms, and its marks are the means around their 10% and 90% points. Its count includes its share of the bonds, so a formally empty shell has one too.", "Energies are from the Fermi level, and states are counted down to −12 eV, or −17 for Ga 4s, Ga 4p and Al 3p. A shell may have gaps between its marks, so its centre is a mean and needn't be a level. Weight in a distant band can pull a mark far out, and the centre too.", "Densities of states are of both spins, and are converged to about 5%, except beside narrow peaks and in dips. Those at the Fermi level are averaged over about 0.1 eV, so beside a steep edge they take in its tail.", "The rest of the states lies in shells that aren't named, such as most elements' outer s, or in no orbital, as between the atoms. Most metals' empty p shells aren't projected on, so their neighbours' counts and shares take in part of that weight.", "The empty d shell of Ca is projected on for the shares, and not for the counts.", "The d shell of Ca is wide enough to take in part of the neighbours' states, so its weight at the Fermi level can be too high.", "These states are calculated without spin–orbit coupling, which would split Pt 5d."], "values": {"filled_shells": {"Pt 5d": {"electrons_per_atom": 9.1, "centre_eV": -3.65, "lower_mark_eV": -5.8, "upper_mark_eV": -1.9}, "Ga 4s": {"electrons_per_atom": 1.2, "centre_eV": -7.11, "lower_mark_eV": -9.4, "upper_mark_eV": -2.3}, "Ga 4p": {"electrons_per_atom": 2.3, "centre_eV": -3.69, "lower_mark_eV": -7.1, "upper_mark_eV": -0.6}, "Al 3p": {"electrons_per_atom": 2.1, "centre_eV": -5.24, "lower_mark_eV": -8.9, "upper_mark_eV": -1.1}}, "states_at_the_fermi_level_per_eV_per_atom": 0.36, "mean_states_per_eV_per_atom_in_ranges_from_the_fermi_level": {"−1.5 to 0 eV": 0.38, "−0.3 to 0 eV": 0.34, "0 to 0.3 eV": 0.32, "0 to 1.5 eV": 0.31}, "shares_at_the_fermi_level_percent": {"Pt 5d": 29, "Ga 4p": 22, "Ca 3d": 14, "Al 3p": 8, "Ga 4s": 4, "the rest": 23}, "states_at_the_fermi_level_per_eV_per_atom_of_its_element": {"Ca 3d": 0.41, "Pt 5d": 0.21, "Ga 4s": 0.056, "Ga 4p": 0.31, "Al 3p": 0.21}}, "structure": {"cell": {"a": 4.283, "c": 25.977}, "sites": [["Ca", "3a", 0, 0, 0], ["Pt", "6c", 0, 0, 0.1364], ["Pt", "6c", 0, 0, 0.4067], ["Ga", "6c", 0, 0, 0.2489], ["Al", "3b", 0, 0, 0.5]], "relaxed_in": "r²SCAN", "starting_structure": "a calculated one from the Alexandria database"}, "ground_state": {"method": "r²SCAN", "program": "our DFT code", "energy_above_hull_meV_per_atom": 102, "magnetic_order": "none"}, "notes_on_the_results": {"notes": ["Within 1.5 eV of the Fermi level the density of states, per eV and atom and averaged over about 0.1 eV, is highest (0.61) at the lower end of that range. Within 1.5 eV of the Fermi level it is lowest (0.22) at +0.55 eV."]}, "run_times": {"this_property": ["Our DFT code, r²SCAN single point with density of states, 2 runs (8 atoms, 10×10×10 k-mesh, 18×18×18 k-mesh for the density of states): 23 to 24 s each on 16 vCPUs (AMD EPYC).", "Of these, the runs added for the analysis of the shells (methods run: r²SCAN) used 6.4 vCPU-minutes.", "Of these, the runs added for the analysis of the Fermi level (methods run: r²SCAN) used 6.1 vCPU-minutes.", "A calculation may also rest on runs that weren't added for it."]}}